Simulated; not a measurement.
{"series": "CHCHCHC* → CHCHC* + CH* on Ru(0001)", "what_changes": "the layer that covers the face", "about": "These values are gathered from the members' own records, and the series may have further members that aren't given here. A pair of members is compared in the methods that have both. The methods disagree on it if two put it in opposite orders, each by more than any stated margin, and it's otherwise too close to tell if one is within that margin. Signs are counted likewise. A percentage is null where the mean size is within the margin. Agreement between methods doesn't show that they're right.", "quantities": [{"quantity": "the top above the reactants, in eV", "methods_and_checks": ["Plane-wave PAW DFT. rev-vdW-DF2 made the structures and vibrations, from starts that learned potentials proposed, and r²SCAN+rVV10, optB88-vdW and RPBE are single points on those structures. optB88-vdW is close kin to rev-vdW-DF2, so their agreement shows little. RPBE has no dispersion, so it binds large fragments too weakly, to the slab and to each other. A star marks what is adsorbed. Energies are electronic, with no zero-point energy unless they say so. PET-MAD ran with D3 dispersion. A covered cell keeps its whole layer, and no barrier to getting through that is counted. Against 15 barriers of small molecules on Ru, Rh, Ir and NiAl, derived from measurements (three are those of functionals that match molecular beams, one of them RPBE), the mean absolute error was 0.41 eV (46% of the mean size) in rev-vdW-DF2, 0.50 (55%) in r²SCAN+rVV10, 0.35 (39%) in optB88-vdW and 0.16 (18%) in RPBE. On average rev-vdW-DF2 put the 7 from the gas 0.56 eV (77%) too low, the 5 splittings on the surface 0.29 eV (31%) too low and the 3 recombinations 0.28 eV (22%) too high. In rev-vdW-DF2, 29 differences between them of over 0.2 eV (0.87 on average) were 58% off, and 86% had the right sign. So rev-vdW-DF2 missed our pass mark (0.2 eV and 25%, with differences under 50% off and 85% right in sign). RPBE met it. Trends between faces are barely tested. No measured case had a halogen, a precursor or a large ligand, or was on Mo or a silicide. That check is of clean faces. Among spectators only two values were checked, water's binding among O on Ru and CO's barrier to burning among O on Rh (with 0.44 of a layer, against the measured 0.5), and the mean absolute error was 0.18 eV (20% of the mean size) in rev-vdW-DF2, 0.33 (37%) in r²SCAN+rVV10, 0.18 (21%) in optB88-vdW and 0.27 (30%) in RPBE. These are too few for a pass."], "members": [{"member": "none", "rev-vdW-DF2": 0.83, "r²SCAN+rVV10": 0.87, "optB88-vdW": 0.85, "RPBE": 0.84}, {"member": "O*, 12 in the cell, or 11.8 a nm²", "note": "Its own record lists doubts.", "rev-vdW-DF2": 0.99, "r²SCAN+rVV10": 1.0, "optB88-vdW": 1.07, "RPBE": 1.07}], "agreement": {"margin": 0.05, "all methods but RPBE": {"on_each_member's_sign": {"agree": 2, "disagree": 0}, "on_each_pair's_order": {"agree": 1, "disagree": 0}}, "all methods": {"on_each_member's_sign": {"agree": 2, "disagree": 0}, "on_each_pair's_order": {"agree": 1, "disagree": 0}}, "r²SCAN+rVV10 against rev-vdW-DF2": {"on_each_member's_sign": {"agree": 2, "disagree": 0}, "on_each_pair's_order": {"agree": 1, "disagree": 0}, "mean_difference": 0.025, "mean_absolute_difference_as_percent_of_the_mean_size": 2.7, "mean_absolute_difference_in_changes_between_members_as_percent_of_their_mean_size": 18.8}, "optB88-vdW against rev-vdW-DF2": {"on_each_member's_sign": {"agree": 2, "disagree": 0}, "on_each_pair's_order": {"agree": 1, "disagree": 0}, "mean_difference": 0.05, "mean_absolute_difference_as_percent_of_the_mean_size": 5.5, "mean_absolute_difference_in_changes_between_members_as_percent_of_their_mean_size": 37.5}, "RPBE against rev-vdW-DF2": {"on_each_member's_sign": {"agree": 2, "disagree": 0}, "on_each_pair's_order": {"agree": 1, "disagree": 0}, "mean_difference": 0.045, "mean_absolute_difference_as_percent_of_the_mean_size": 4.9, "mean_absolute_difference_in_changes_between_members_as_percent_of_their_mean_size": 43.8}}}]}